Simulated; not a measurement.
{"subject": "Diffusion of one W adatom on Ta(110) with Si in a quarter of its top layer", "series": ["Adatoms on Ta(110) with Si in a quarter of its top layer, in which the adatom changes", "W adatoms on Ta(110), with a solute in a quarter of its top layer, in which the solute changes"], "method": {"r²SCAN+rVV10": "Plane-wave PAW in the DFT code, with a cutoff of 450 eV (the middle of a smooth one), 3 × 3 k-points centred on Γ, Gaussian smearing of 0.15 eV extrapolated to zero, and a dipole correction. Spin is collinear, with a free moment. Each site and saddle is converged to 0.03 eV/Å on DFT's own forces, and each saddle's DFT curvature along its path is negative or nearly zero, unless a doubt says otherwise. Forces had an SCF tolerance of 1e-6 eV an atom, which is looser than the default. Each energy had the default, and the program's search for lower electronic states.", "PBEsol": "Converged in the same way at its own lattice constant (-0.4%), with a cutoff of 420 eV. Its points began at r²SCAN+rVV10's, and it had no search of its own for other sites or paths.", "RPBE": "Converged in the same way at its own lattice constant (+1.4%), with a cutoff of 420 eV. Its points began at r²SCAN+rVV10's, and it had no search of its own for other sites or paths.", "search": "The learned potential PET-MAD-S v1.6.0 and then PET-OMAD-S v1.0.0, corrected to this case's 59 r²SCAN+rVV10 points, proposed the structures. From 13 unlike places it found 7 sites and traced 35 paths between sites, and 5 exchanges with one surface atom, of which DFT followed the lowest if it came within about 0.6 eV of the hops. Every energy here is DFT's, but which sites a saddle joins, and the stability of each point in other directions, rest on that corrected potential.", "left_out": "The energies have no zero-point or thermal part, and no spin–orbit coupling. The cell is neutral, and the surface has no defects but those named."}, "known_errors": ["No measurement on a strained, capped, alloyed or partly covered metal was compared. Against 87 measured barriers on flat faces, mostly of metals, r²SCAN+rVV10's median error is 26% (0.08 eV), more often too high than too low, which misses our mark of 20%. Between cases that share an adatom or a substrate and differ by over 0.1 eV, it has the right order in 169 of 186 pairs, with a mean error of 47% of the mean difference. The measurements have errors too, and those of different laboratories sometimes differ severalfold. On the 67 that all three have, the median errors are 25% in r²SCAN+rVV10, 26% in PBEsol and 19% in RPBE.", "Against 26 measured adsorption energies of metal atoms, nearly all on metals, r²SCAN+rVV10's median error is 26% (0.53 eV; always guessing the measured median gives 15%), and it binds too strongly in 21. That misses our mark of 10%.", "A harder search from other starts, begun on another potential, was made for 24 random cases of this sort. It changed none of 31 barriers by over 0.03 eV, and 2 more had a value in only one of the searches. Rearranged structures are only met by chance, and it met one over 0.1 eV below the usual search's lowest in 1 of those cases. In one its lowest site was 1.6 eV (20%) higher.", "In 15 random cases on flat metals, two more layers with a finer k-mesh and more vacuum changed barriers by a mean of 0.01 eV (2% of their mean size) and at most 0.03 eV, and adsorption energies by a mean of 0.04 eV (1% or less of their mean size) and at most 0.14 eV. In 1 case the larger cell gave no barrier. In one more the two cells' lowest sites were unlike structures, 2.8 eV apart.", "In 11 random cases on flat metals, a wider cell changed barriers by a mean of 0.01 eV (3% of their mean size) and at most 0.07 eV, and adsorption energies by a mean of 0.04 eV (1% of their mean size) and at most 0.11 eV. In one more the two cells' lowest sites were unlike structures, 1.1 eV apart."], "meanings": "An adsorption energy is from the clean slab and the free atom, and is negative where the atom binds. A barrier for hopping is the highest saddle on the lowest route that was found from the adatom's lowest site to a copy of it, less that site's energy. A structure counts as rearranged, and not as a site, if an atom of the slab has left its place, or if the adatom lies over 2 Å below where it would touch the slab from above (by covalent radii).", "doubts": ["Some of these results are doubtful; see the notes after them."], "energies_eV": {"barrier for hopping, in the easiest direction": {"r²SCAN+rVV10": 1.926, "PBEsol": 1.852, "RPBE": 1.643}, "adsorption energy": {"r²SCAN+rVV10": -6.824, "PBEsol": -7.649, "RPBE": -6.373}, "energy after an exchange, from the adatom's lowest site": {"r²SCAN+rVV10": -1.084}, "adsorption energy in the rearranged structure": {"r²SCAN+rVV10": -7.36}}, "not_found": ["r²SCAN+rVV10 has no barrier for exchange with a surface atom, as it didn't converge on a saddle at the top of the path."], "agreement_between_methods": ["The barrier for hopping spans 0.283 eV among these 3 methods, or 16% of their mean size.", "The adsorption energy spans 1.276 eV among these 3 methods, or 18% of their mean size.", "They agree on the sign of each energy that more than one of them gives."], "rates_per_second": {"about": "At 25, 100, 250 and 400 °C, for crossing one copy of that saddle from the site that its barrier counts from, by transition-state theory with no tunnelling or recrossing. Every method takes r²SCAN+rVV10's prefactors, which treat the adatom alone, on a held slab, as a quantum harmonic oscillator. The prefactors haven't been checked against measurements, and an error of 0.1 eV in a barrier changes a rate 49-fold at 25 °C and 5.6-fold at 400 °C.", "hopping, in the easiest direction": {"prefactor": "4.2e12, 4.2e12, 4.2e12, 4.1e12 (from vibrations of 3.5, 3.8 and 4.7 THz at the site, and 3.1 and 4.9 THz across the saddle)", "r²SCAN+rVV10": "1.2e-20, 4.1e-14, 1.2e-6, 1.6e-2", "PBEsol": "2.1e-19, 4.1e-13, 6.0e-6, 5.7e-2", "RPBE": "7.1e-16, 2.7e-10, 6.2e-4, 2.1e0", "fastest_over_slowest": "6.1e4, 6.6e3, 5.3e2, 1.3e2"}}, "routes_in_r²SCAN+rVV10": {"barrier for hopping, in the easiest direction": "Routes of this height span the whole plane. On the corrected potential one of them has 4 moves, of 2.5, 2.8, 0.7 and 2.5 Å, and advances by (5.7, 0.0) Å."}, "sites_and_saddles_in_r²SCAN+rVV10": {"lowest site": {"place": "1.4 Å from a short bridge", "nearest_neighbours_A": "1 Si at 2.42, 1 Ta at 2.54, 2 Ta at 2.57", "height_over_the_clean_slab's_outermost_atom_A": 1.33, "most_displaced_atom_of_the_slab": "Ta, by 0.20 Å", "adatom's_Bader_charge_e": -0.66, "adatom's_Hirshfeld_moment_muB": 0.0, "change_in_the_work_function_eV": -0.17, "atoms_around_the_adatom_A": "W 0.00 0.00 0.00; Si 1.08 1.50 -1.56; Ta -1.23 -1.74 -1.38; Ta 1.73 -1.34 -1.35; Ta -1.84 1.19 -1.35; Ta -0.07 -0.10 -3.51"}, "saddle of the hop": {"energy_over_the_lowest_site_eV": 1.926, "place": "0.3 Å from a short bridge", "nearest_neighbours_A": "1 Ta at 2.43, 1 Ta at 2.44", "height_over_the_clean_slab's_outermost_atom_A": 1.79, "most_displaced_atom_of_the_slab": "Si, by 0.38 Å", "adatom's_Bader_charge_e": -0.48, "adatom's_Hirshfeld_moment_muB": 0.7, "cell's_moment_muB": 0.77, "change_in_the_work_function_eV": -0.19, "adatom's_rough_share_of_the_motion_along_the_path": 0.75, "atoms_around_the_adatom_A": "W 0.00 0.00 0.00; Ta -0.73 1.33 -1.89; Ta 0.61 -1.47 -1.86; Ta 2.07 1.19 -1.74; Si -2.18 -1.10 -1.78; Si 3.51 -1.27 -1.89"}, "end of the exchange": {"energy_over_the_lowest_site_eV": -1.084, "nearest_neighbours_A": "1 Si at 2.45, 1 Ta at 2.71, 2 Ta at 2.76, 3 Ta at 2.78, 2 Ta at 3.24", "height_over_the_clean_slab's_outermost_atom_A": -0.07, "most_displaced_atom_of_the_slab": "Si, by 2.61 Å, with its neighbours 1 W at 2.45, 1 Ta at 2.49, 2 Ta at 2.73 Å", "place": "in the place of the atom that it pushed out", "adatom's_Bader_charge_e": -0.78, "adatom's_Hirshfeld_moment_muB": 0.0, "change_in_the_work_function_eV": 0.22, "atoms_around_the_adatom_A": "W 0.00 0.00 0.00; Si -1.01 -1.43 1.71; Ta 0.92 1.31 -2.19; Ta 2.76 -0.02 -0.03; Ta -0.94 2.59 -0.03; Ta -2.77 -0.11 0.10; Ta 0.82 -2.65 0.10; Ta -0.99 -1.40 -2.19; Ta 1.88 -1.40 -2.24; Ta -1.95 1.30 -2.24; Ta 1.91 2.70 0.05; Ta -2.07 -2.92 0.02"}, "other site 1": {"energy_over_the_lowest_site_eV": 0.0, "place": "a short bridge", "nearest_neighbours_A": "1 Si at 2.42, 1 Ta at 2.54, 2 Ta at 2.57", "height_over_the_clean_slab's_outermost_atom_A": 1.33, "most_displaced_atom_of_the_slab": "Ta, by 0.62 Å", "adatom's_Bader_charge_e": -0.66, "adatom's_Hirshfeld_moment_muB": 0.0, "change_in_the_work_function_eV": -0.16, "atoms_around_the_adatom_A": "W 0.00 0.00 0.00; Si -1.06 -1.51 -1.56; Ta 1.23 1.74 -1.38; Ta -1.73 1.34 -1.35; Ta 1.84 -1.19 -1.35; Ta 0.07 0.11 -3.51"}, "rearranged structure": {"energy_over_the_lowest_site_eV": -0.536, "nearest_neighbours_A": "1 Si at 2.47, 1 Ta at 2.61, 1 Ta at 2.63, 1 Ta at 2.66, 1 Ta at 2.72, 1 Ta at 2.87, 1 Ta at 2.88", "height_over_the_clean_slab's_outermost_atom_A": -0.09, "most_displaced_atom_of_the_slab": "Si, by 1.57 Å, with its neighbours 1 Ta at 2.52, 1 Ta at 2.53, 2 Ta at 2.60, 1 Ta at 2.85, 1 Ta at 2.88 Å", "adatom's_Bader_charge_e": -0.75, "adatom's_Hirshfeld_moment_muB": 0.0, "cell's_moment_muB": 0.06, "change_in_the_work_function_eV": 0.21, "atoms_around_the_adatom_A": "W 0.00 0.00 0.00; Si 0.05 2.29 0.91; Ta 0.96 -2.42 0.13; Ta 1.52 -0.05 -2.15; Ta -2.28 -1.37 0.08; Ta -1.46 0.15 -2.29; Ta -2.48 1.45 0.03; Ta 2.42 1.56 0.12; Ta 0.44 2.62 -1.96; Ta -0.52 -2.49 -2.14; Ta 3.43 -1.13 0.04"}}, "clean_surface": {"work_function_eV": {"r²SCAN+rVV10": 4.42, "PBEsol": 4.38, "RPBE": 4.15}, "top_layer's_d_band_centre_from_the_Fermi_level_eV": {"r²SCAN+rVV10": {"Ta": 1.08}}}, "free_atom": {"moment_muB": {"r²SCAN+rVV10": 6.0, "PBEsol": 6.0, "RPBE": 6.0}, "note": "Each is that method's lowest state, while the real atom has 4 unpaired electrons (by ASE's table)."}, "notes_on_the_results": {"doubts": ["r²SCAN+rVV10 converged on a lower saddle than the one given, which the search's last paths don't include, so it may have missed a lower route.", "The search met a structure in which the atom has gone beneath the surface, or displaced or reacted with its atoms, and which is 0.54 eV lower in r²SCAN+rVV10. So any barriers are those of a metastable adatom, and the barrier to that structure, which wasn't calculated, may be lower."]}, "run_times": ["r²SCAN+rVV10 relaxation of a bulk metal in the DFT code (1 atoms): 12 s on 8 vCPUs (AMD EPYC).", "r²SCAN+rVV10 relaxation of a clean slab (64 atoms): 1,054 s on 16 vCPUs (AMD EPYC).", "search for sites and paths on the learned potential PET-MAD-S v1.6.0 (65 atoms): 479 s on 8 vCPUs (AMD EPYC).", "r²SCAN+rVV10 single points that steer the search in the DFT code, 13 runs (65 atoms): 439 to 1,033 s each on 16 vCPUs (AMD EPYC).", "search for sites and paths on the learned potential PET-OMAD-S v1.0.0, corrected to the DFT points so far, 5 runs (65 atoms): 680 to 1,318 s each on 8 vCPUs (AMD EPYC, Intel Xeon).", "r²SCAN+rVV10 points that settle a minimum, and its search for lower states, in the DFT code, 4 runs (65 atoms): 1,309 to 2,530 s each on 16 vCPUs (AMD EPYC).", "r²SCAN+rVV10 points that settle a saddle, and its search for lower states, in the DFT code, 4 runs (65 atoms): 2,069 to 3,890 s each on 16 vCPUs (AMD EPYC).", "r²SCAN+rVV10 single point of a clean slab, with the search for lower states, in the DFT code (64 atoms): 864 s on 16 vCPUs (AMD EPYC).", "r²SCAN+rVV10 states of a free atom in the DFT code (1 atoms): 31 s on 8 vCPUs (AMD EPYC).", "r²SCAN+rVV10 single points for the adatom's vibrations in the DFT code, 2 runs (65 atoms): 557 to 1,367 s each on 16 vCPUs (AMD EPYC).", "PBEsol relaxation of a bulk metal in the DFT code (1 atoms): 8 s on 8 vCPUs (AMD EPYC).", "PBEsol relaxation of a clean slab, 2 runs (64 atoms): 118 to 597 s each on 16 vCPUs (AMD EPYC).", "PBEsol single point of a clean slab, with the search for lower states, in the DFT code (64 atoms): 485 s on 16 vCPUs (AMD EPYC).", "PBEsol states of a free atom in the DFT code (1 atoms): 13 s on 8 vCPUs (AMD EPYC).", "PBEsol points that settle a minimum, and its search for lower states, in the DFT code, 2 runs (65 atoms): 937 to 951 s each on 16 vCPUs (AMD EPYC).", "PBEsol points that settle a saddle, and its search for lower states, in the DFT code (65 atoms): 1,213 s on 16 vCPUs (AMD EPYC).", "RPBE relaxation of a bulk metal in the DFT code (1 atoms): 9 s on 8 vCPUs (AMD EPYC).", "RPBE relaxation of a clean slab, 2 runs (64 atoms): 122 to 729 s each on 16 vCPUs (AMD EPYC).", "RPBE single point of a clean slab, with the search for lower states, in the DFT code (64 atoms): 604 s on 16 vCPUs (AMD EPYC).", "RPBE states of a free atom in the DFT code (1 atoms): 13 s on 8 vCPUs (AMD EPYC).", "RPBE points that settle a minimum, and its search for lower states, in the DFT code, 2 runs (65 atoms): 925 to 1,021 s each on 16 vCPUs (AMD EPYC).", "RPBE points that settle a saddle, and its search for lower states, in the DFT code (65 atoms): 2,769 s on 16 vCPUs (AMD EPYC)."]}